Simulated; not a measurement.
{"formula": "La2SeSF2", "space_group": "P4mm", "property": "band gap", "method": {"name": "HSE06, without phonons or spin–orbit coupling, but for the values that name the coupling", "program": "dft", "known_error": "In our tests on 150 semiconductors to which it gave 1 to 4 eV, HSE06 missed the measured gap by 0.3 eV on average, and was up to about 1 eV too narrow in ionic ones."}, "notes": ["The change that spin–orbit coupling makes to the gap is from HSE06 made self-consistent with it.", "In our tests on 16 gaps under 4 eV, HSE06 with the coupling was 0.2 eV narrower than measured on average, and it can be 1 eV narrower in an ionic crystal."], "structure": {"cell": {"a": 4.106, "c": 7.08}, "sites": [["La", "1a", 0, 0, 0], ["La", "1b", 0.5, 0.5, 0.4475], ["Se", "1a", 0, 0, 0.5746], ["S", "1b", 0.5, 0.5, 0.8783], ["F", "2c", 0.5, 0, 0.2232]], "relaxed_in": "r²SCAN", "starting_structure": "a calculated one from the Open Quantum Materials Database"}, "values": {"band_gap_eV": 2.18, "gap_type": "direct", "valence_top_at": "Γ", "conduction_bottom_at": "Γ", "least_direct_gap_eV": 2.18, "band_gap_with_spin_orbit_eV": 2.05, "least_direct_gap_with_spin_orbit_eV": 2.05}, "ground_state": {"method": "r²SCAN", "program": "dft", "energy_above_hull_meV_per_atom": 14, "band_gap_eV": 1.78, "magnetic_order": "none"}, "run_times": {"this_property": ["HSE06 single point with band energies (6 atoms, 72 k-points, bands at 1 k-point): 14 s on 16 vCPUs (AMD EPYC).", "r²SCAN+SOC single point with band energies (6 atoms, 75 k-points, with a search for the band edges over many further k-points): 10 s on 16 vCPUs (AMD EPYC).", "HSE06+SOC single point (6 atoms, 72 k-points): 46 s on 16 vCPUs (AMD EPYC).", "Together these used 19 vCPU-minutes."]}}